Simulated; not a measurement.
{"formula": "NiPO4", "space_group": "Pna2_1", "property": "electric field gradients and quadrupole couplings", "method": {"name": "r²SCAN+U (U = 2.4 eV on Ni)", "program": "our DFT code", "known_error": "In our tests on 74 crystals, none a known magnet or with a U, 83 quadrupole couplings lay typically 10% from the measured ones, but small ones can be far off, and in four salts with nearly degenerate d orbitals Fe's Mössbauer splittings were mostly 1.6 to 3 times too large."}, "notes": ["The gradients are for atoms at rest. Vzz is the tensor's principal value of largest size. A coupling is the size of eQVzz/h, for the isotope's tabulated quadrupole moment Q (Stone, IAEA, INDC(NDS)-0833, 2021). A site's number counts its element's sites in the structure's order.", "The gradient at Ni is less sure than the known error says. In our repeats of gradients over 0.3 × 10²¹ V/m² that passed our other checks, our DFT code's and VASP's sizes differed by over a quarter at 17 of 48 sites of Ni and 12 of 44 of Ir, against 4% of all others.", "The gradients are those of the magnetic state, whose order, uneven filling of the orbitals or slight distortion can give a site a gradient or an asymmetry that the structure's symmetry forbids. Where it makes a site's atoms differ, the largest is given. An NQR line leaves out the hyperfine field of that order, which would split it.", "The remaining notes are on the crystal's structure and ground state.", "In our tests on oxides, the gap in r²SCAN with a U missed measured ones by 0.5 eV on average, and was about as often too wide as too narrow.", "r²SCAN+U can choose the wrong magnetic order, or give one to a crystal that really has none."], "caution": "Some of these results are doubtful; see the notes after them.", "values": {"sites": {"Ni": {"Vzz_1e21_V_per_m2": 2.74, "asymmetry": 0.95, "isotope": "61Ni", "quadrupole_coupling_size_MHz": 10.7, "highest_NQR_line_MHz": 6.13}, "P": {"Vzz_1e21_V_per_m2": -0.28, "asymmetry": 0.81}, "O1": {"Vzz_1e21_V_per_m2": 9.64, "asymmetry": 0.5, "Vzz_axis": "at 20° to its shortest bond (to P)", "isotope": "17O", "quadrupole_coupling_size_MHz": 5.97, "highest_NQR_line_MHz": 1.71}, "O2": {"Vzz_1e21_V_per_m2": 9.3, "asymmetry": 0.5, "Vzz_axis": "at 21° to its shortest bond (to P)", "isotope": "17O", "quadrupole_coupling_size_MHz": 5.76, "highest_NQR_line_MHz": 1.65}, "O3": {"Vzz_1e21_V_per_m2": 9.63, "asymmetry": 0.48, "Vzz_axis": "at 19° to its shortest bond (to P)", "isotope": "17O", "quadrupole_coupling_size_MHz": 5.96, "highest_NQR_line_MHz": 1.72}, "O4": {"Vzz_1e21_V_per_m2": 9.17, "asymmetry": 0.56, "Vzz_axis": "at 22° to its shortest bond (to P)", "isotope": "17O", "quadrupole_coupling_size_MHz": 5.68, "highest_NQR_line_MHz": 1.61}}}, "structure": {"cell": {"a": 9.987, "b": 4.915, "c": 6.872}, "sites": [["Ni", "4a", 0.1558, 0.1768, 0], ["P", "4a", 0.093, 0.6738, 0.2532], ["O", "4a", 0.0557, 0.2582, 0.7855], ["O", "4a", 0.1112, 0.3661, 0.2219], ["O", "4a", 0.1426, 0.8158, 0.0676], ["O", "4a", 0.17, 0.7624, 0.4368]], "relaxed_in": "r²SCAN+U (U = 2.4 eV on Ni)", "starting_structure": "a calculated one from the Alexandria database"}, "ground_state": {"method": "r²SCAN+U", "program": "our DFT code", "energy_above_hull_meV_per_atom": 197, "magnetic_order": "antiferromagnetic"}, "notes_on_the_results": {"notes": ["By Löwdin's projections, O1's p orbital along the axis of Vzz holds 1.56 electrons, and the two across it 1.77 each on average; O2's p orbital along the axis of Vzz holds 1.56 electrons, and the two across it 1.77 each on average; O3's p orbital along the axis of Vzz holds 1.56 electrons, and the two across it 1.77 each on average. These counts move charge from anions to cations, so they compare only between sites with like neighbours, and to about 0.03 electron. In our tests such counts followed large changes of a gradient, but not always those of about 10%.", "Where the asymmetry is near 1, Vzz's sign and axis say little.", "The remaining notes are on the crystal's structure and ground state.", "Another structure of this formula, one from the Materials Project in space group P2_1/m, lies 73 meV per atom below the crystal.", "The electrons with a U may settle in several states, and this is the lowest that a search found in this cell."]}, "run_times": {"this_property": ["Our DFT code, r²SCAN+U single point with electric field gradients (48 atoms, 60 k-points, spin-polarised): 2.2 min on 16 vCPUs (AMD EPYC).", "Our DFT code, r²SCAN+U single point (48 atoms, 60 k-points, spin-polarised): 3.0 min on 16 vCPUs (Intel Xeon).", "Together these used 83 vCPU-minutes."]}}